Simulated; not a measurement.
{"formula": "KNaLiPS4", "space_group": "I-4", "property": "band gap under pressure", "method": {"name": "r²SCAN, from cells of slightly less and more volume with the shape and atoms relaxed, at 0 K", "program": "dft", "known_error": "In our tests of r²SCAN on nine mostly stiff crystals without moments, the gap's dE/d ln V was on average 1.0 eV from the measured one and its dE/dP 7 meV per GPa, though a soft crystal's error per GPa can be many times that."}, "notes": ["The remaining notes are on the crystal's structure and ground state.", "The gap in r²SCAN is typically 20 to 30% too narrow, by our tests."], "caution": "Some of these results are doubtful; see the notes after them.", "structure": {"cell": {"a": 6.727, "c": 8.096}, "sites": [["K", "2a", 0, 0, 0], ["Na", "2c", 0, 0.5, 0.25], ["Li", "2d", 0, 0.5, 0.75], ["P", "2b", 0, 0, 0.5], ["S", "8g", 0.1586, 0.1969, 0.6421]], "relaxed_in": "r²SCAN", "starting_structure": "a calculated one from the Open Quantum Materials Database"}, "values": {"gap_slope_with_pressure_meV_per_GPa": -30.7, "gap_slope_with_log_volume_eV": 0.85, "least_direct_gap_slope_with_log_volume_eV": 0.85, "hydrostatic_bulk_modulus_GPa": 27.7}, "ground_state": {"method": "r²SCAN", "program": "dft", "energy_above_hull_meV_per_atom": 0, "band_gap_eV": 3.07, "magnetic_order": "none"}, "notes_on_the_results": {"notes": ["With 2% less and more volume (steps of 0.02 in ln V), and the shape and atoms relaxed, the pressure changes by +0.58 and −0.53 GPa, which is a bulk modulus of 27.7 GPa. Each 1% of volume changes a by 0.22% and c by 0.57%.", "The r²SCAN gap changes by −17 meV when squeezed and by +17 meV when stretched, so dE/d ln V is 0.85 eV and dE/dP is −30.7 meV per GPa.", "The gap stays direct, so the least direct gap has nearly the same slope.", "A slope of under 1 eV in the volume is within the method's error, so even its sign is unsure."]}, "run_times": {"this_property": ["r²SCAN relaxation in a fixed cell, 5 runs (8 atoms, 192 k-points): from 5 s to 11 s (both of those: 3 steps) on 16 vCPUs, summing to 40 s.", "r²SCAN single point with band energies, 3 runs (8 atoms, 4×4×4 k-mesh, bands at 34 k-points): 11 to 12 s each on 4 vCPUs (Intel Xeon), summing to 34 s.", "Together these used 13 vCPU-minutes."]}}